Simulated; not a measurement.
{"material": "I4/mcm Hf₂Si(101) on Fm-3m Rh(100)", "family": "joints between two conductors", "design": {"substrate": "Rh", "film": "Hf2Si", "fit": 1}, "method": "One abrupt interface between two stoichiometric slabs in vacuum, at 0 K, with the film strained to the substrate. Indices are on the axes of each space group's standard setting. Each crystal was relaxed beforehand in r²SCAN+rVV10 in VASP. The learned potential PET-MAD ranked its faces and endings, and with D3 chose the arrangement, and but for magnetic metals and some other magnets set the film's thinning and inner displacements and each slab's far face, which DFT holds as they are. r²SCAN+rVV10 in our DFT code (PAW, 480 eV, dipole correction) relaxed up to 6 Å on each side of the interface, and the same atoms of each slab alone, for up to three pairs of endings. The values are those of the pair with the highest work of separation less the cost of its two cuts, which is the potential's less what the bare slabs gain in DFT.", "check_against_measurements": {"summary": "The works were compared with published values for 30 pairs. The 6 pairs of solid elements, whose values rest on estimated surface energies, were 0.27 J/m² off (root mean square), but the 24 of a metal on a carbide, nitride or boride, mostly measured as liquid drops and then raised by 28% (the median by which the solid metals' calculated surface energies exceed their liquids' measured surface tensions), were 1.3 J/m² too high on average, and their differences hardly beat predicting none (1.15 against 1.26 J/m²). The work functions of 41 faces, nearly all of elements, were 0.31 eV off, and 0.11 eV too low on average. Works between other compounds, and the distance, are unchecked. About a fifth of the library was added after this comparison: most of its magnets, ordered alloys and semimetals, every crystal of over 24 atoms, and those with Pr, Nd or a noble gas.", "properties": {"work of separation": {"bar": "missed, with an error in a change of 1.18 J/m², against a bar of 0.45 and 1.44 for predicting no change", "least_change_taken_as_resolved": "1.45 J/m²"}, "contact potential": {"bar": "missed, with an error in a change of 0.41 eV, against a bar of 0.30 and 0.82 for predicting no change", "least_change_taken_as_resolved": "0.45 eV"}}}, "warnings": ["Nothing tests how far the two crystals would react in time, or whether this interface could be grown. Other faces, endings or oxygen contents can give very different values."], "caution": "Some of these results are doubtful; see the notes after them.", "substrate": {"formula": "Rh", "space_group": "Fm-3m", "lattice_lengths_A": [3.795, 3.795, 3.795], "face": "(100)", "cells_in_the_ending": 1, "outer_planes_before_relaxing": "Rh, Rh at 1.9 Å", "bare_work_function_eV": 5.19}, "film": {"formula": "Hf2Si", "space_group": "I4/mcm", "lattice_lengths_A": [6.538, 6.538, 5.157], "face": "(101)", "cells_in_the_ending": 1, "outer_planes_before_relaxing": "Hf, Si at 0.4 Å, Hf at 0.8 Å, Hf at 2.0 Å", "on_the_relaxed_bare_face": "each element's outermost atom lies at a depth of 0.0 Å for Hf and 0.2 Å for Si", "note": "The lattice lengths are the unstrained crystal's, and the bare levels the strained film's.", "bare_work_function_eV": 3.57}, "fit": "2 cells of Hf₂Si(101) on 8 of Rh(100), with [11-1] along [011], in 57.6 Å² and 92 atoms; the film is strained by +4.5% and +1.2% in the plane and −1.2% along its normal", "values": {"work_of_separation_J_per_m2": 5.51, "shortest_distance_across_A": 2.33, "contact_potential_eV": -1.62}, "standard_errors": {}, "definitions": {"work_of_separation_J_per_m2": "The energy to part the interface into two relaxed slabs, with the film still strained.", "shortest_distance_across_A": "The shortest distance between an atom of the substrate and one of the film.", "contact_potential_eV": "The film's work function less the substrate's, on the bare faces that join."}, "search": ["the learned potential PET-MAD, with D3's dispersion, relaxed 32 placings, and has a work of separation of 5.60 J/m² for this one", "Hf₂Si ends, before relaxing and in one cell of its face, in Hf, Si at 0.4 Å, Hf at 0.8 Å, Hf at 2.0 Å"], "other_endings": [], "bonding": "shortest distance across 2.33 Å (Si–Rh, the film's atom first); contacts within 1.17 times their covalent radii and 0.7 Å of both atoms' shortest: Si–Rh 13.9 per nm² at 2.33–2.91 Å, Hf–Rh 33.0 per nm² at 2.46–3.05 Å", "structure": {"cell_A": [[-5.366, 0.0, 0.0], [-2.683, -10.732, 0.0], [0.0, 0.0, 38.4]], "symbols": "Rh Rh Rh Rh Rh Rh Rh Rh Rh Rh Rh Rh Rh Rh Rh Rh Rh Rh Rh Rh Rh Rh Rh Rh Rh Rh Rh Rh Rh Rh Rh Rh Rh Rh Rh Rh Rh Rh Rh Rh Rh Rh Rh Rh Rh Rh Rh Rh Rh Rh Rh Rh Rh Rh Rh Rh Hf Si Hf Hf Si Hf Hf Si Hf Hf Si Hf Hf Si Hf Hf Si Hf Hf Si Hf Hf Si Hf Hf Si Hf Hf Si Hf Hf Si Hf Hf Si Hf", "substrate_atoms": 56, "positions_from_the_learned_potential_A": [[-2.68, -5.37, 7.43], [-4.02, -6.71, 9.24], [-5.37, -8.05, 11.13], [-4.02, -6.71, 13.03], [-5.36, -8.06, 14.92], [-3.96, -6.73, 16.72], [-4.55, -8.77, 19.85], [-2.68, -2.69, 7.43], [-4.02, -4.03, 9.24], [-5.37, -5.37, 11.13], [-4.02, -4.02, 13.03], [-5.34, -5.34, 14.91], [-3.97, -4.01, 16.89], [-5.16, -5.71, 18.72], [-2.68, -0.0, 7.43], [-4.02, -1.34, 9.24], [-5.37, -2.68, 11.13], [-4.02, -1.34, 13.03], [-5.37, -2.7, 14.92], [-4.06, -1.34, 16.75], [-5.43, -2.6, 18.65], [-5.36, -5.37, 7.43], [-6.71, -6.71, 9.24], [-2.68, -8.05, 11.13], [-6.71, -6.71, 13.03], [-2.68, -8.06, 14.9], [-6.64, -6.69, 16.73], [-2.37, -7.89, 18.72], [-5.36, -2.69, 7.43], [-1.34, -4.03, 9.24], [-2.68, -5.37, 11.13], [-1.34, -4.02, 13.03], [-2.67, -5.36, 14.91], [-1.31, -4.02, 16.81], [-2.54, -5.34, 18.69], [-5.36, -0.0, 7.43], [-1.34, -1.34, 9.24], [-2.68, -2.68, 11.13], [-1.34, -1.34, 13.03], [-2.69, -2.69, 14.92], [-1.44, -1.38, 16.78], [-2.78, -2.76, 19.2], [-2.68, -8.05, 7.43], [-4.02, -9.39, 9.24], [-2.68, -0.0, 11.13], [-4.02, -9.39, 13.03], [-5.38, -10.72, 14.92], [-4.09, -9.34, 16.86], [-2.92, -0.13, 18.71], [-5.36, -8.05, 7.43], [-6.71, -9.39, 9.24], [-5.37, -0.0, 11.13], [-6.71, -9.39, 13.03], [-2.71, -10.73, 14.93], [-6.73, -9.37, 16.78], [-2.91, -10.72, 18.66], [-4.45, -4.31, 30.97], [-4.39, -1.51, 30.81], [-1.71, -2.23, 30.27], [-1.81, -4.99, 29.17], [-4.5, -5.82, 28.73], [-4.58, -2.97, 28.38], [-1.79, -2.28, 27.11], [-3.19, -4.78, 26.74], [-5.89, -5.59, 26.32], [-4.59, -2.94, 25.12], [-1.92, -3.74, 24.7], [-3.35, -6.23, 24.36], [-5.94, -5.61, 23.07], [-5.97, -2.73, 22.76], [-3.32, -3.45, 22.3], [-3.4, -6.34, 20.96], [-4.36, -1.5, 20.46], [-6.2, -4.14, 20.43], [-5.8, -9.68, 30.97], [-5.73, -6.88, 30.81], [-3.05, -7.6, 30.27], [-3.15, -10.35, 29.17], [-3.16, -0.45, 28.73], [-5.92, -8.33, 28.38], [-3.13, -7.64, 27.11], [-4.53, -10.14, 26.74], [-4.55, -0.22, 26.32], [-5.92, -8.3, 25.17], [-3.23, -9.12, 24.75], [-1.96, -0.89, 24.35], [-4.54, -0.28, 23.12], [-7.33, -8.06, 22.84], [-4.64, -8.84, 22.4], [-1.69, -0.86, 20.91], [-6.08, -6.97, 20.45], [-7.2, -9.48, 20.57]], "relaxed_positions_A": [[-2.68, -5.37, 7.43], [-4.02, -6.71, 9.24], [-5.37, -8.05, 11.13], [-4.02, -6.71, 13.03], [-5.36, -8.06, 14.93], [-3.97, -6.74, 16.75], [-4.56, -8.81, 19.88], [-2.68, -2.69, 7.43], [-4.02, -4.03, 9.24], [-5.37, -5.37, 11.13], [-4.02, -4.02, 13.03], [-5.33, -5.35, 14.91], [-3.94, -3.99, 16.84], [-5.19, -5.44, 18.63], [-2.68, -0.0, 7.43], [-4.02, -1.34, 9.24], [-5.37, -2.68, 11.13], [-4.02, -1.34, 13.03], [-5.37, -2.69, 14.91], [-4.08, -1.34, 16.77], [-5.55, -2.64, 18.66], [-5.36, -5.37, 7.43], [-6.71, -6.71, 9.24], [-2.68, -8.05, 11.13], [-6.71, -6.71, 13.03], [-2.67, -8.06, 14.92], [-6.64, -6.7, 16.77], [-2.43, -7.9, 18.72], [-5.36, -2.69, 7.43], [-1.34, -4.03, 9.24], [-2.68, -5.37, 11.13], [-1.34, -4.02, 13.03], [-2.66, -5.37, 14.92], [-1.3, -4.01, 16.76], [-2.53, -5.36, 18.66], [-5.36, -0.0, 7.43], [-1.34, -1.34, 9.24], [-2.68, -2.68, 11.13], [-1.34, -1.34, 13.03], [-2.69, -2.68, 14.91], [-1.43, -1.36, 16.76], [-2.92, -2.88, 19.5], [-2.68, -8.05, 7.43], [-4.02, -9.39, 9.24], [-2.68, -0.0, 11.13], [-4.02, -9.39, 13.03], [-5.39, -10.72, 14.92], [-4.09, -9.37, 16.85], [-2.94, -0.22, 18.77], [-5.36, -8.05, 7.43], [-6.71, -9.39, 9.24], [-5.37, -0.0, 11.13], [-6.71, -9.39, 13.03], [-2.71, -10.73, 14.93], [-6.73, -9.39, 16.8], [-2.94, -10.74, 18.71], [-4.45, -4.2, 31.03], [-4.39, -1.4, 30.87], [-1.71, -2.12, 30.33], [-1.8, -4.87, 29.23], [-4.5, -5.71, 28.79], [-4.58, -2.85, 28.44], [-1.79, -2.16, 27.16], [-3.19, -4.66, 26.8], [-5.89, -5.47, 26.38], [-4.58, -2.83, 25.17], [-1.91, -3.64, 24.76], [-3.35, -6.13, 24.4], [-5.93, -5.52, 23.12], [-5.98, -2.64, 22.84], [-3.33, -3.36, 22.35], [-3.41, -6.22, 20.98], [-4.44, -1.41, 20.48], [-6.17, -4.09, 20.55], [-5.79, -9.56, 31.03], [-5.73, -6.76, 30.87], [-3.05, -7.48, 30.33], [-3.15, -10.24, 29.23], [-3.16, -0.34, 28.79], [-5.92, -8.22, 28.44], [-3.13, -7.53, 27.16], [-4.53, -10.03, 26.8], [-4.54, -0.11, 26.38], [-5.92, -8.18, 25.19], [-3.23, -9.0, 24.8], [-1.96, -0.77, 24.4], [-4.56, -0.17, 23.18], [-7.35, -7.96, 22.85], [-4.62, -8.75, 22.42], [-1.73, -0.8, 21.01], [-6.05, -6.89, 20.32], [-7.18, -9.42, 20.59]], "largest_force_eV_per_A": 0.066}, "notes_on_the_results": {"warnings": ["The joined cell has rearranged, moving an atom of Rh in Rh by 1.6 Å, and another search could end elsewhere.", "The crystals have begun to react or mix, and the values include that. These atoms have lost at least half of their shortest bonds to their own crystal, and are bonded to the other: 1 Rh of Rh (from Rh to Si)."]}, "run_times": ["structure search with the learned potential PET-MAD and D3 (92 atoms): 139 s on 16 vCPUs (AMD EPYC).", "r²SCAN+rVV10 relaxation of a slab in our DFT code, 3 runs (36 to 92 atoms): 32 to 803 s each on 16 vCPUs (Intel Xeon).", "r²SCAN+rVV10 single point of a slab in our DFT code, 3 runs (36 to 92 atoms): 96 to 476 s each on 16 vCPUs (Intel Xeon)."]}